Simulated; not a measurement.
{"formula": "AgPdTe", "space_group": "F-43m", "property": "plasma frequency and Fermi velocity", "method": {"name": "r²SCAN", "program": "The DFT code and BoltzTraP2 26.3.1", "known_error": "In our tests on 28 metals, its plasma frequencies missed the measured ones by 13% in the median and were mostly too high, most of all in the magnets Fe and FeSn, at 1.7 and 2.6 times the measured."}, "notes": ["BoltzTraP2 interpolated the bands from 120 irreducible k-points. The sums over the Fermi surface are at 300 K, without spin–orbit coupling. The plasma frequency is Drude's, unscreened. All electrons are taken to have one mean free path λ, which isn't calculated. Correlations that make electrons heavier are left out."], "values": {"plasma_frequency_eV": 5.35, "rms_fermi_velocity_1e5_m_per_s": 7.07, "resistivity_times_mean_free_path_1e-16_ohm_m2": 12.3}, "structure": {"cell": {"a": 6.37}, "sites": [["Ag", "4a", 0, 0, 0], ["Pd", "4c", 0.25, 0.25, 0.25], ["Te", "4b", 0.5, 0.5, 0.5]], "relaxed_in": "r²SCAN", "starting_structure": "a calculated one from the Alexandria database"}, "ground_state": {"method": "r²SCAN", "program": "dft", "energy_above_hull_meV_per_atom": 69, "magnetic_order": "none"}, "notes_on_the_results": {"notes": ["On their own k-mesh, these sums have 0.47 states per eV and atom at the Fermi level."]}, "run_times": {"this_property": ["r²SCAN single point with band energies, 3 runs (3 atoms, 9×9×9 k-mesh): from 5 s (bands at 47 k-points) to 23 s (bands at 320 k-points) on 4 vCPUs, summing to 40 s.", "BoltzTraP2, band interpolation and Boltzmann transport, 2 runs (3 atoms, 3 bands): 9 s (47 irreducible k-points) and 9 s (120 irreducible k-points) on 4 vCPUs (Intel Xeon).", "Together these used 3.9 vCPU-minutes."]}}